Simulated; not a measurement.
{"fragment": "COOH", "formula": "CHO2", "face": "tetragonal WSi₂(112)", "about": "Part of a network of reactions for the thermal atomic layer deposition of WSi2 on itself. The slab was cut from the crystal at rev-vdW-DF2's lattice (a = 3.226, c = 7.858 Å), and is 8.4 Å thick, with its lowest 57% of atoms held and Si outermost. In rev-vdW-DF2 it had the lowest surface energy of 19 endings of 9 low-index faces that aren't polar, each in its smallest cell, at chemical potentials midway between those of the film's equilibria with its two neighbouring solids. In rev-vdW-DF2's tests of this slab with Cl, CO and an adatom, a finer k-mesh than the energies' moved an energy of adsorption by up to 0.005 eV (0.3%), a wider cell (where the site was the same) by 0.04 eV (2.4%), and more held layers by 0.09 eV (5.5%), where the percentages are of those energies' mean size. Its outer atoms shift off their symmetric places, in patterns that lie within 0.02 eV a cell of one another. The film is taken to be this form of the crystal, though it may grow in another, or be amorphous.", "method": "Plane-wave PAW DFT. rev-vdW-DF2 made the structures and vibrations, from starts that learned potentials proposed, and r²SCAN+rVV10, optB88-vdW and RPBE are single points on those structures. optB88-vdW is close kin to rev-vdW-DF2, so their agreement shows little, and RPBE has no dispersion, so it binds large fragments too weakly. A star marks what is adsorbed. Each fragment is alone in its cell on a clean face, where a film that grows is crowded and rough. Energies are electronic, with no zero-point energy unless they say so. The slab is W24Si60, with its lowest 48 atoms held, in a cell of 1.24 nm² by 25 Å, with a dipole correction. Its k-mesh is 2×2 shifted for structures and 3×3 for energies, which are extrapolated from a Gaussian smearing of 0.2 eV. Each energy had a search for lower electronic states. rev-vdW-DF2's also tested for a magnet, and the other methods have spin only where it found one. Free molecules and solids were relaxed in rev-vdW-DF2 too, in cells and meshes of their own, and each method has one cutoff for them and the slab. Atoms count as bonded within 1.22 times the sum of their covalent radii plus 0.1 Å, and hollows of different stacking aren't told apart. Wavenumbers are with the slab held still, so by the reduced mass the stretch of a bond to one of its atoms is too low, by up to about half where that atom is much the lighter.", "search": "The learned potential PET-MAD relaxed 112 starts, which were made by docking it at random sites. It then tried 64 changes to the lowest. Another learned potential relaxed 144 more starts. DFT relaxed 5 of the proposed structures.", "known_errors": ["Against 9 binding energies of H, O and small molecules on Ru, Rh and Ir, derived from measurements, the mean absolute error was 0.33 eV (29% of the mean size) in rev-vdW-DF2, 0.49 (43%) in r²SCAN+rVV10, 0.33 (29%) in optB88-vdW and 0.29 (25%) in RPBE. In rev-vdW-DF2, all of them were too strong. RPBE's error is mostly that of NH₃ and two alkanes, which it binds too weakly or not at all. In rev-vdW-DF2, 7 differences between them of over 0.2 eV (0.61 on average) were 25% off, and 100% had the right sign. So rev-vdW-DF2 missed our pass mark (0.2 eV and 25%, with differences under 50% off and 85% right in sign). Trends between faces are barely tested. No measured case had a halogen, a precursor or a large ligand, or was on Mo or a compound.", "A random 75 early fragments were searched again, about three times as hard and from another seed. In rev-vdW-DF2 that found a state over 0.1 eV lower (3% of a mean formation energy) in 6 of them, by at most 0.8 eV. The larger ones among them had had about 50 to 65 starts on PET-MAD, where later ones have 112."], "first_starts_that_became_something_else_on_PET-MAD": {"CO* + OH*": 13}, "formation_energy_eV": {"reaction": "2 H2O(g) + CH4(g) → COOH* + 3.5 H2(g)", "rev-vdW-DF2": 1.29, "r²SCAN+rVV10": 1.41, "optB88-vdW": 1.24, "RPBE": 2.1, "range": "0.86 eV, 57% of their mean size (0.17 eV without RPBE)", "signs": "agree"}, "in_rev-vdW-DF2": {"bonded": "O to 1 Si; C to 1 Si and 1 W", "bonds_to_the_slab_Å": {"O1–Si(s)": [1.74], "C2–W(s)": [2.23], "C2–Si(s)": [2.29]}, "own_bonds_Å": {"O1–C2": 1.33, "C2–O3": 1.31, "O3–H4": 1.01}, "bader_charge_e": -0.86, "bader_charges_e": {"O1": -1.3, "C2": 1.02, "O3": -1.09, "H4": 0.52}, "work_function_eV": {"clean": 4.63, "with_it": 4.75}, "d_band_centre_of_the_bonded_atoms_when_clean_eV": -0.31, "largest_move_of_a_slab_atom_Å": 0.24, "poses_and_their_eV_above_it_on_the_structures_mesh": [["O to 1 Si; C to 1 Si and 1 W", 0.0], ["O to 1 Si; C to 1 Si and 1 W", 0.05], ["C to 1 Si", 0.11], ["C to 1 Si", 0.22], ["O to 1 Si; C to 1 Si", 0.36]], "structure_Å": "O1 0.00 0.00 1.51; C2 0.78 1.00 1.12; O3 1.23 1.65 2.17; H4 1.88 2.35 1.86; Si(s) -0.33 -0.60 -0.09; W(s) 1.07 1.31 -1.07"}, "run_times": ["a search for a fragment's poses with the learned potential PET-MAD (88 atoms): 897 s on 16 vCPUs (AMD EPYC).", "relaxations with a learned potential, and not DFT (88 atoms): 16 s on one shared H100.", "rev-vdW-DF2 relaxation of a slab, 6 runs (84 to 88 atoms): 26 to 185 s each on 16 vCPUs (AMD EPYC).", "rev-vdW-DF2 single point on a slab, with a search for lower electronic states, 3 runs (84 to 88 atoms): 16 to 321 s each on 16 vCPUs (AMD EPYC).", "r²SCAN+rVV10 single point on a slab, with a search for lower electronic states, 2 runs (84 to 88 atoms): 82 to 166 s each on 16 vCPUs (AMD EPYC).", "optB88-vdW single point on a slab, with a search for lower electronic states, 2 runs (84 to 88 atoms): 29 to 60 s each on 16 vCPUs (AMD EPYC).", "RPBE single point on a slab, with a search for lower electronic states, 2 runs (84 to 88 atoms): 19 to 44 s each on 16 vCPUs (AMD EPYC).", "rev-vdW-DF2 force constants of an adsorbate by finite differences in the DFT code (88 atoms): 418 s on 16 vCPUs (AMD EPYC)."]}